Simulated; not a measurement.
{"formula": "LaVO3", "space_group": "P2_1/c", "property": "vacancy", "of": {"defect": "V vacancy", "charge": 0}, "method": {"name": "r²SCAN+U (U = 1 eV on V) supercell, relaxed in a fixed cell", "program": "dft"}, "notes": ["Those differ slightly, which adds to the error of any difference between the runs, and can by itself fail a check.", "Only the neutral defect was calculated, though in a crystal with a gap a charged one may cost less.", "An element's sites are numbered in the order in which the structure lists them.", "The remaining notes are on the crystal's structure and ground state.", "In our tests on oxides, the gap in r²SCAN with a U missed measured ones by 0.5 eV on average, and was about as often too wide as too narrow.", "r²SCAN+U can choose the wrong magnetic order, or give one to a crystal that really has none.", "With a U, an order of the d orbitals can distort a crystal far more than it really does."], "caution": "The crystal's structure or ground state is in some doubt; see the notes after the results.", "values": {"formation_energy_with_its_atom_put_in_its_element_eV": null, "element_as": null, "change_of_net_moment_muB": null}, "structure": {"cell": {"a": 5.558, "b": 5.501, "c": 9.679, "beta": 124.84}, "sites": [["La", "4e", 0.2464, 0.0289, 0.7505], ["V", "2a", 0, 0, 0], ["V", "2d", 0.5, 0, 0.5], ["O", "4e", 0.1757, 0.2186, 0.4593], ["O", "4e", 0.2363, 0.7179, 0.4581], ["O", "4e", 0.3293, 0.0133, 0.2534]], "relaxed_in": "r²SCAN+U (U = 1 eV on V)", "starting_structure": "a measured one from the Crystallography Open Database"}, "ground_state": {"method": "r²SCAN+U", "program": "dft", "energy_above_hull_meV_per_atom": 0, "magnetic_order": "antiferromagnetic"}, "notes_on_the_results": {"notes": ["Its energy isn't settled. It changes how the orbitals are filled over 5.5 Å away, so the supercell has left the crystal's state. In a supercell of 80 atoms that repeats every 11.0 Å, the calculation gave 3.72 eV for the vacancy on V2, against V's fitted energy. The cell's net moment changed by 3.00 μB. A lone vacancy's energy in this crystal may be very different, so nothing here counts as a value. A learned potential (PET-OMat) gave DFT its first guess. Three further starting structures for DFT, on one of the sites, had a new bond or two between the vacancy's anions. Those gave no clearly lower form.", "The remaining notes are on the crystal's structure and ground state.", "The crystal's structure is within 0.1 Å of space group Pnma.", "The crystal's relaxation began in space group Pnma with 20 atoms in the primitive cell, and didn't keep that symmetry.", "The lowest calculated mixture of competing phases rests on the fitted energy of V, with which that metal's compounds are usually off by 0.1 eV for each of its atoms, and seldom by over 0.3. Alloys and other metal-rich compounds of V are left out in r²SCAN+U, and one of them might lower the mixture."]}, "run_times": {"this_property": ["The learned potential PET-OMat, relaxations of a supercell with a vacancy (79 atoms, 2 defect positions): 2.4 min on 16 vCPUs (AMD EPYC).", "r²SCAN+U relaxation in a fixed cell, 16 runs (6 k-points, spin-polarised): from 1.8 min (80 atoms, 5 steps) to 15 min (79 atoms, 23 steps) on 16 vCPUs, summing to 1.9 h.", "r²SCAN+U single point (20 atoms, 24 k-points, spin-polarised): 22 s on 4 vCPUs (AMD EPYC).", "r²SCAN+U single point, 3 runs (spin-polarised): from 13 s (20 atoms, 64 k-points) to 4.5 min (79 atoms, 16 k-points) on 16 vCPUs, summing to 6.6 min.", "r²SCAN+U relaxation in a fixed cell, with its SCF unconverged (79 atoms, 6 k-points, spin-polarised): 6.2 min on 16 vCPUs (AMD EPYC).", "r²SCAN+U relaxation in a fixed cell (79 atoms, 6 k-points, spin-polarised, 14 steps): 1.7 h on 32 vCPUs (AMD EPYC).", "Together these used 88 vCPU-hours.", "Its runs, timed or not, include those on the perfect crystal, but not any shared ones behind its element's energy."]}}